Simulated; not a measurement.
{"formula": "Ba4SrAg2", "space_group": "P2_1/m", "property": "relaxed structure and formation energy", "method": {"name": "r²SCAN", "program": "dft", "known_error": "On alloys and other crystals with few anions or none in our tests, it missed measured formation enthalpies by 0.05 eV per atom and volumes by 1.5% on average. Its competing phases and elements may have used any of our builds. Put on one zero, their energies agreed within 0.13 meV per atom in nine of ten, but about one magnetic run in fifty ended in another state."}, "notes": ["A learned potential took the relaxation's first steps, and DFT finished it. No distortion of lower symmetry was looked for, except any that an order of spins or orbitals brings, so the crystal may be unstable against one.", "The hull is built from a list of measured and predicted phases of these elements, in the same method. Most of those were relaxed by a learned potential and then loosely by DFT, which in a few left the potential's cell as it was.", "In our tests the cohesive energies of 22 transition metals missed by 0.4 eV per atom on average, and a compound carries its elements' errors in proportion.", "The states at the Fermi level are averaged over about 0.1 eV.", "A label such as Ba1 counts that element's sites, in the structure's order.", "The formation energy is relative to bcc Ba, fcc Sr (ferromagnetic in r²SCAN, unlike the real metal; the moments lower that metal by about 8 meV per Sr atom) and fcc Ag.", "Our list of phases has no other structure of this formula, so none was compared.", "r²SCAN can give a metal moments that are too large, or that the real one lacks, and can choose the wrong order."], "values": {"formation_energy_eV_per_atom": -0.109, "energy_above_hull_meV_per_atom": 57, "cohesive_energy_eV_per_atom": 2.35, "band_gap_eV": 0.0, "states_at_fermi_level_per_eV_per_atom": 0.91, "unenhanced_sommerfeld_coefficient_mJ_per_K2_per_mol_of_atoms": 2.14, "density_g_per_cm3": 4.2, "volume_Å3_per_atom": 48.13, "magnetic_order": "ferromagnetic", "kind_of_order_is_decided_in_this_method": true, "net_moment_μB_per_formula_unit": 0.59, "dimensions_of_bonding": 3, "is_polar": false, "nearest_neighbours_Å": {"Sr–Ag": 3.21, "Ba–Ag": 3.25}, "neighbours": {"Ba1": "2 Ag at 3.50 and 3.61 Å (144° apart) and 1 Ba at 4.48 Å", "Ba2": "3 Ag (1 at 3.25 and 2 at 4.12 Å), 1 Sr at 4.16 Å and 5 Ba (2 at 4.35, 2 at 4.36 and 1 at 4.48 Å)", "Ba3": "4 Ag at 3.37 to 3.51 Å, 5 Ba at 3.86 to 4.36 Å and 2 Sr at 4.27 and 4.30 Å", "Sr": "3 Ag (1 at 3.21 and 2 at 4.09 Å) and 5 Ba (1 at 4.16, 2 at 4.27 and 2 at 4.30 Å)", "Ag1": "1 Sr at 3.21 Å and 7 Ba (5 at 3.41 to 3.61 and 2 at 4.12 Å)", "Ag2": "6 Ba at 3.25 to 3.50 Å and 2 Sr at 4.09 Å"}, "lowest_mixture_of_other_formulas": [{"formula": "Ba13Sr2", "space_group": "P-1", "share_of_atoms": 0.429, "formation_energy_eV_per_atom": -0.022, "structure_is_from": "Alexandria"}, {"formula": "BaAg", "space_group": "Pnma", "share_of_atoms": 0.4, "formation_energy_eV_per_atom": -0.267, "structure_is_from": "the Materials Project"}, {"formula": "SrAg", "space_group": "Pnma", "share_of_atoms": 0.171, "formation_energy_eV_per_atom": -0.29, "structure_is_from": "the Materials Project"}], "energy_above_that_mixture_meV_per_atom": 57}, "structure": {"cell": {"a": 8.521, "b": 7.727, "c": 11.169, "beta": 113.64}, "sites": [["Ba", "2e", 0.17, 0.25, 0.0004], ["Ba", "2e", 0.743, 0.25, 0.2008], ["Ba", "4f", 0.2249, 0.5004, 0.44], ["Sr", "2e", 0.5464, 0.25, 0.7943], ["Ag", "2e", 0.1355, 0.25, 0.6674], ["Ag", "2e", 0.4611, 0.25, 0.3283]], "relaxed_in": "r²SCAN", "before_relaxation": {"source": "a calculated one from the Alexandria database", "space_group": "P2_1/m", "cell": {"a": 8.731, "b": 7.801, "c": 10.877, "beta": 113.65}, "sites": [["Ba", "2e", 0.1686, 0.25, 0.0023], ["Ba", "2e", 0.7452, 0.25, 0.2019], ["Ba", "4f", 0.2175, 0.5007, 0.432], ["Sr", "2e", 0.5373, 0.25, 0.7899], ["Ag", "2e", 0.1358, 0.25, 0.6662], ["Ag", "2e", 0.4677, 0.25, 0.3361]]}}, "run_times": {"relaxation_and_ground_state": ["The learned potential PET-MAD, first guess at the structure, which DFT may not use (14 atoms): 13 s on 4 vCPUs (AMD EPYC).", "r²SCAN single point (14 atoms, 16 k-points, spin-polarised): 79 s on 4 vCPUs (Intel Xeon).", "r²SCAN single point, 8 runs (14 atoms, 60 k-points, light settings): from 15 s to 8.8 min (spin-polarised) on 16 vCPUs (Intel Xeon), summing to 17 min.", "r²SCAN relaxation, 7 runs (14 atoms): from 40 s (150 k-points, 2 steps) to 5.2 min (72 k-points, spin-polarised, 2 steps) on 16 vCPUs (Intel Xeon), summing to 19 min.", "r²SCAN single point with band energies (14 atoms, 150 k-points, bands at 129 k-points, spin-polarised): 2.8 min on 16 vCPUs (Intel Xeon).", "Together these used 10 vCPU-hours."]}}